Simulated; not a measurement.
{"formula": "CaMg4Ag2", "space_group": "P4_2/mnm", "property": "relaxed structure and formation energy", "method": {"name": "r²SCAN", "program": "dft", "known_error": "On alloys and other crystals with few anions or none in our tests, it missed measured formation enthalpies by 0.05 eV per atom and volumes by 1.5% on average. Its competing phases and elements may have used any of our builds. Put on one zero, their energies agreed within 0.13 meV per atom in nine of ten, but about one magnetic run in fifty ended in another state."}, "notes": ["A learned potential took the relaxation's first steps, and DFT finished it. No distortion of lower symmetry was looked for, except any that an order of spins or orbitals brings, so the crystal may be unstable against one.", "The hull is built from a list of measured and predicted phases of these elements, in the same method. Most of those were relaxed by a learned potential and then loosely by DFT, which in a few left the potential's cell as it was.", "In our tests the cohesive energies of 22 transition metals missed by 0.4 eV per atom on average, and a compound carries its elements' errors in proportion.", "The states at the Fermi level are averaged over about 0.1 eV.", "The formation energy is relative to fcc Ca, hcp Mg and fcc Ag.", "Our list of phases has no other structure of this formula, so none was compared."], "structure": {"cell": {"a": 8.262, "c": 4.66}, "sites": [["Ca", "2a", 0, 0, 0], ["Mg", "8i", 0.1559, 0.593, 0], ["Ag", "4f", 0.2749, 0.2749, 0]], "relaxed_in": "r²SCAN", "before_relaxation": {"source": "a calculated one from the Alexandria database", "space_group": "P4_2/mnm", "cell": {"a": 8.521, "c": 4.484}, "sites": [["Ca", "2a", 0, 0, 0], ["Mg", "8i", 0.1575, 0.5922, 0], ["Ag", "4f", 0.2876, 0.2876, 0]]}}, "values": {"formation_energy_eV_per_atom": -0.182, "energy_above_hull_meV_per_atom": 8, "cohesive_energy_eV_per_atom": 2.28, "band_gap_eV": 0.0, "states_at_fermi_level_per_eV_per_atom": 0.39, "unenhanced_sommerfeld_coefficient_mJ_per_K2_per_mol_of_atoms": 0.92, "density_g_per_cm3": 3.69, "volume_Å3_per_atom": 22.72, "magnetic_order": "none", "dimensions_of_bonding": 3, "is_polar": false, "nearest_neighbours_Å": {"Mg–Ag": 2.81, "Ca–Ag": 3.21}, "neighbours": {"Ca": "6 Ag (2 at 3.21 and 4 at 3.51 Å) and 12 Mg (4 at 3.60 and 8 at 3.76 Å)", "Mg": "3 Ag (1 at 2.81 and 2 at 2.83 Å), 6 Mg (1 at 2.93, 1 at 3.00 and 4 at 3.15 Å) and 3 Ca (1 at 3.60 and 2 at 3.76 Å) [1 more Ag at 3.72 Å]", "Ag": "6 Mg (2 at 2.81 and 4 at 2.83 Å) and 3 Ca (1 at 3.21 and 2 at 3.51 Å)"}, "lowest_mixture_of_other_formulas": [{"formula": "CaMg2Ag", "space_group": "Cmcm", "share_of_atoms": 0.571, "formation_energy_eV_per_atom": -0.213, "structure_is_from": "OQMD"}, {"formula": "Mg2Ag", "space_group": "Fd-3m", "share_of_atoms": 0.429, "formation_energy_eV_per_atom": -0.16, "structure_is_from": "Alexandria"}], "energy_above_that_mixture_meV_per_atom": 8}, "notes_on_the_results": {"notes": ["No moments survive from a start with parallel spins."]}, "run_times": {"relaxation_and_ground_state": ["The learned potential PET-MAD, first guess at the structure, which DFT may not use (14 atoms): 15 s on 4 vCPUs (AMD EPYC).", "r²SCAN single point, 4 runs (14 atoms): from 8 s (108 k-points, light settings) to 24 s (108 k-points, spin-polarised, light settings) on 4 vCPUs, summing to 59 s.", "r²SCAN relaxation, 2 runs (14 atoms): 24 s (128 k-points, 4 steps) and 44 s (300 k-points, 8 steps) on 4 vCPUs.", "r²SCAN single point with band energies (14 atoms, 160 k-points, bands at 98 k-points): 56 s on 4 vCPUs (Intel Xeon Platinum 8488C).", "Together these used 13 vCPU-minutes."]}}